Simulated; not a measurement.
{"formula": "Sc5Sb2P", "space_group": "Pnma", "property": "electric field gradients and quadrupole couplings", "method": {"name": "r²SCAN", "program": "dft", "known_error": "In our tests on 74 crystals, 83 quadrupole couplings of various elements lay typically 10% from the measured ones, and within 25% four times in five, though small ones can be far off."}, "notes": ["The gradients are for atoms at rest. Vzz is the tensor's principal value of largest size. A coupling is the size of eQVzz/h, for the isotope's tabulated quadrupole moment Q (Stone, IAEA, INDC(NDS)-0833, 2021). A site's number counts its element's sites in the structure's order.", "Spin–orbit coupling is left out, which can move the gradients at and beside Sb. In our tests it moved some heavy elements' by next to nothing, and Bi's in Bi₂Se₃ by over half."], "caution": "Some of these results are doubtful; see the notes after them.", "values": {"sites": {"Sc1": {"Vzz_1e21_V_per_m2": 1.84, "asymmetry": 0.64, "isotope": "45Sc", "quadrupole_coupling_size_MHz": 9.78, "highest_NQR_line_MHz": 2.0}, "Sc2": {"Vzz_1e21_V_per_m2": 1.62, "asymmetry": 0.74, "isotope": "45Sc", "quadrupole_coupling_size_MHz": 8.61, "highest_NQR_line_MHz": 1.74}, "Sc3": {"Vzz_1e21_V_per_m2": -3.56, "asymmetry": 0.15, "isotope": "45Sc", "quadrupole_coupling_size_MHz": 18.9, "highest_NQR_line_MHz": 4.05}, "Sc4": {"Vzz_1e21_V_per_m2": -2.8, "asymmetry": 0.58, "isotope": "45Sc", "quadrupole_coupling_size_MHz": 14.9, "highest_NQR_line_MHz": 3.08}, "Sb": {"Vzz_1e21_V_per_m2": -5.83, "asymmetry": 0.59, "Vzz_axis": "at 40° to its shortest bond (to Sc)", "isotope": "121Sb", "quadrupole_coupling_size_MHz": 76.6, "highest_NQR_line_MHz": 21.7}, "P": {"Vzz_1e21_V_per_m2": 1.97, "asymmetry": 0.6}}}, "structure": {"cell": {"a": 11.174, "b": 8.357, "c": 7.393}, "sites": [["Sc", "4c", 0.0012, 0.25, 0.0399], ["Sc", "4c", 0.2064, 0.25, 0.3491], ["Sc", "4c", 0.2947, 0.25, 0.8703], ["Sc", "8d", 0.0635, 0.0518, 0.6845], ["Sb", "8d", 0.1728, 0.511, 0.0741], ["P", "4c", 0.4832, 0.25, 0.0756]], "relaxed_in": "r²SCAN", "starting_structure": "a guess, made by putting other elements into another crystal's structure, and relaxing or resizing it with learned potentials"}, "ground_state": {"method": "r²SCAN", "program": "dft", "energy_above_hull_meV_per_atom": 0, "magnetic_order": "none"}, "notes_on_the_results": {"notes": ["By Löwdin's projections, Sb's p orbital along the axis of Vzz holds 1.37 electrons, and the two across it 1.35 each on average. These counts move charge from anions to cations, so they compare only between sites with like neighbours, and to about 0.03 electron. In our tests an imbalance of under 0.2 electron followed the gradient poorly.", "At Sc1, Sc2, Sc3, Sc4 and P, a coarser mesh of k-points may change the gradient by up to a quarter, or by 0.04 × 10²¹ V/m² where it is small."]}, "run_times": {"this_property": ["r²SCAN single point with electric field gradients, 2 runs (32 atoms): 15 s (72 k-points) and 25 s (144 k-points) on 16 vCPUs (AMD EPYC).", "r²SCAN single point (32 atoms, 144 k-points): 41 s on 16 vCPUs (AMD EPYC).", "Together these used 22 vCPU-minutes."]}}